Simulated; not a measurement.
{"formula": "BN2S2OF7", "space_group": "P2_1/m", "property": "effective masses", "method": {"name": "r²SCAN+rVV10 without spin–orbit coupling or phonons, as the bare bands' conductivity masses, averaged over each edge's carriers at 300 K", "program": "The DFT code and BoltzTraP2 26.3.1"}, "notes": ["A carrier's mass is the harmonic mean over directions.", "The distance to the next band is the least at one k-point, among the states within 0.1 eV of the edge.", "Values are capped at 50 mₑ. A heavier mass is only rough, and the interpolation's noise can make it far too light.", "Coordinates of k are in the reciprocal axes of the conventional cell.", "The remaining notes are on the crystal's structure and ground state.", "In a crystal of molecules, the gap in r²SCAN+rVV10 was typically 35 to 45% narrower than by G₀W₀ in our tests."], "caution": "Some of these results are doubtful; see the notes after them.", "values": {"electron_mass_mₑ": 1.3, "electron_masses_by_direction_mₑ": {"at 2° from [10−1]": 1.0, "along b": 1.4, "at 21° from [101]": 1.5}, "electron_density_of_states_mass_mₑ": 1.2, "effective_density_of_conduction_states_at_300_K_per_cm3": 3.3e+19, "conduction_bottom_at": "Γ", "distance_to_the_next_conduction_band_eV": 0.38, "hole_mass_mₑ": 18, "hole_masses_by_direction_mₑ": {"at 3° from [101]": 11, "along b": 14, "at 17° from [10−1]": "over 50"}, "hole_density_of_states_mass_mₑ": 20, "effective_density_of_valence_states_at_300_K_per_cm3": 2.3e+21, "valence_top_at": "near k = (0, 0.34, 0)", "distance_to_the_next_valence_band_eV": 0.0}, "structure": {"cell": {"a": 5.768, "b": 7.643, "c": 8.005, "beta": 109.66}, "sites": [["B", "2e", 0.1481, 0.25, 0.1735], ["N", "2e", 0.6415, 0.25, 0.6539], ["N", "2e", 0.9579, 0.25, 0.978], ["S", "2e", 0.711, 0.25, 0.8625], ["S", "2e", 0.8306, 0.25, 0.5602], ["O", "2e", 0.0863, 0.25, 0.6438], ["F", "2e", 0.3797, 0.25, 0.1603], ["F", "4f", 0.1083, 0.1003, 0.2593], ["F", "4f", 0.2498, 0.6015, 0.5729], ["F", "4f", 0.4598, 0.6019, 0.1192]], "relaxed_in": "r²SCAN+rVV10", "starting_structure": "a calculated one from the Materials Project"}, "ground_state": {"method": "r²SCAN+rVV10", "program": "dft", "energy_above_hull_meV_per_atom": 255, "magnetic_order": "none"}, "notes_on_the_results": {"notes": ["Holes, whose edge lies at a point near k = (0, 0.34, 0): 10.8 mₑ at 3° from [101], 14.4 along b and 140 at 17° from [10−1], with a harmonic mean of 17.7. Their density-of-states mass, with all bands and valleys, is 20.3 mₑ. At the edge's own wavevector, the next band lies 0.03 eV lower. Among the states within 0.1 eV of the edge, that vertical distance falls to zero."], "on_the_method": {"known_error": "We have no test on crystals of molecules or on bands as narrow as its holes', whose masses depend strongly on the functional, and whose real carriers often hop as small polarons."}}, "run_times": {"this_property": ["r²SCAN+rVV10 single point with band energies, 5 runs (26 atoms, 36 k-points): from 11 s to 35 s (both of those: bands at 320 k-points) on 16 vCPUs, summing to 99 s.", "r²SCAN+rVV10 single point with band energies (26 atoms, 36 k-points, bands at 1 k-point): 23 s on 4 vCPUs (Intel Xeon).", "BoltzTraP2, band interpolation and Boltzmann transport (26 atoms, 6 bands, 406 irreducible k-points): 4 s on 4 vCPUs (AMD EPYC).", "Together these used 28 vCPU-minutes."]}}